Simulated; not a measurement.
{"material": "amorphous SiO₂/largely crystalline HfO₂ with an oxide layer of 75% Nb and 25% Be", "family": "dipole layers between amorphous silica and largely crystalline hafnia", "design": {"dopant": "Nb", "codopant": "Be", "share": 25}, "added_cations_1e14_per_cm2": {"Be": 1.81, "Nb": 5.44}, "method": "Learned potentials made this structure. NEP89 quenched the two films, and PET-MAD relaxed them, and then, with every mass set to 25 u, melted the middle of the stack at 5000 K, held it at 3200 K for 4.5 ps, cooled it to 1400 K in 9 ps and then to 100 K, and relaxed it. r²SCAN at 500 eV (PAW, Γ point, dipole correction) then relaxed it for up to 12 steps, towards 0.12 eV/Å. Atoms tagged 0 stayed where the potentials put them, and those tagged 2 moved as one body. The undoped stacks' and crystalline oxides' values were calculated beforehand in the DFT code, with the same PAW files. A threshold shift is the vacuum step of a blank, which is the same stack with a layer of HfO₂, less this stack's.", "check_against_measurements": "This method missed its check: for six elements, differences between mean shifts were 0.32 V off, where 0.25 was allowed and predicting no change gives 0.44. That supports a large change's direction, and not its size. The other quantities are unchecked. No measured shift was compared for Be. No measured shift was compared for Nb.", "limits": "There is no silicon channel, gate metal or fixed charge, and the layer was put at the interface by hand. The potentials have no explicit long-range electrostatics. PET-MAD's energies favour large dipoles more than r²SCAN's do, so it probably exaggerates differences between layers. The slab's free faces can set its gap. The melt's height is fixed by an assumed volume for each oxide, which the added thickness mostly repeats.", "note": "This is one small glass. Its step scatters from glass to glass by 0.6 to 1.2 V, depending on the layer, so only the mean of many is a prediction. A state's shares are as the DFT code divides it among the atoms, and another division would give other shares.", "zero_of_the_shifts": "The blank only adds HfO₂ to HfO₂, which should shift nothing, yet its vacuum step lies 0.26 ± 0.05 V from that of the stack with no layer, for an unknown cause. So the zero of these shifts is unsure by about that much, and those from the blank were mostly more negative than the measured ones. This layer's mean shift is negative from the blank and positive from the stack with no layer, so the calculation doesn't show which way it moves a threshold.", "threshold_shift_of_all_cells_V": {"mean": -0.161, "standard_error": 0.064, "cells": 128, "mean_from_the_stack_with_no_layer": 0.104}, "r2SCAN": {"vacuum_step_hafnia_less_silica_eV": -1.899, "slab_gap_eV": 3.632, "highest_filled_state_shares": {"O": 0.96, "Si": 0.01, "Hf": 0.02, "Nb": 0.02, "Be": 0.0}, "lowest_empty_state_shares": {"O": 0.3, "Si": 0.0, "Hf": 0.03, "Nb": 0.66, "Be": 0.01}, "threshold_shift_V": 0.291, "largest_force_left_eV_per_angstrom": 0.093, "dopants": {"Be": {"effective_coordination_number": 3.38, "oxygen_bond_angstrom": 1.621, "share_of_its_oxygens_on_Si": 0.0, "share_of_its_oxygens_on_Hf": 0.71}, "Nb": {"effective_coordination_number": 4.86, "oxygen_bond_angstrom": 1.939, "share_of_its_oxygens_on_Si": 0.14, "share_of_its_oxygens_on_Hf": 0.75}}, "Si_O_Si_bridges": 46, "oxygens_on_one_Si": 4, "O_O_bonds": 0}, "structure_from_the_learned_potentials": {"cell_angstrom": [10.5, 10.5, 29.0], "elements": "O O O Si O Si O Si O O O Si Si O Si O Si O O Si O O O Si Si O O O Si Si O Si O Si O Si O Si O Si O O Si O Si O O O O Si O O O O O O O O O O Si O Si O Si O O O O O Si O Hf Hf O Hf O O O O O O Hf O Hf Hf O Hf O Hf O O O O O Hf Hf Hf O O Hf O Hf O O O O Hf Hf O O O Hf O O O Hf O O Hf O O O Hf O O O O O O Hf O Hf O O O Hf O O Hf O O Hf O O O Nb Nb O O O O Be Nb Nb O O O Be O O O Nb O O Nb O O O", "tags": "1110100110100011111010010000001110010101011001001011010100111100100011102221121221221211112211121112121211212121221211222122212121112122121212211111111111111111111111111", "positions_angstrom": [[2.474, 5.964, 9.805], [4.405, 1.308, 12.339], [4.619, 0.48, 9.78], [3.048, 6.274, 8.368], [5.7, 5.974, 9.823], [3.704, 4.766, 5.903], [3.866, 1.414, 7.413], [5.4, 1.006, 11.122], [0.32, 8.647, 11.791], [5.513, 8.206, 5.288], [6.592, 4.824, 11.967], [8.765, 9.824, 6.221], [5.03, 0.634, 8.23], [2.208, 0.648, 5.464], [1.887, 9.147, 11.596], [2.09, 5.852, 18.046], [5.637, 7.286, 8.876], [8.26, 8.479, 11.331], [8.561, 1.568, 9.731], [8.962, 6.721, 6.412], [4.053, 5.225, 11.732], [8.94, 5.704, 7.692], [10.147, 10.12, 5.376], [2.587, 4.956, 11.041], [7.987, 1.631, 8.207], [7.657, 6.452, 5.441], [0.04, 3.918, 8.849], [5.44, 9.821, 7.338], [5.764, 9.775, 5.731], [8.961, 4.293, 8.488], [2.619, 7.811, 12.138], [6.653, 8.672, 11.204], [1.145, 1.434, 8.983], [3.611, 1.467, 5.813], [2.461, 5.691, 5.3], [5.507, 5.898, 11.437], [8.666, 0.412, 7.41], [9.196, 1.757, 11.229], [1.766, 6.825, 7.546], [0.962, 10.306, 9.018], [6.324, 6.992, 7.485], [8.008, 4.266, 9.828], [3.453, 0.549, 13.394], [6.371, 1.542, 8.28], [6.106, 6.777, 5.88], [2.228, 10.42, 12.534], [8.414, 3.063, 7.558], [5.112, 5.533, 5.477], [2.042, 9.608, 10.036], [1.471, 6.856, 5.938], [6.309, 8.532, 9.626], [10.023, 9.793, 9.625], [4.819, 0.511, 5.136], [10.132, 6.27, 14.009], [8.879, 8.308, 6.817], [6.107, 2.441, 10.797], [3.632, 4.993, 7.523], [3.628, 3.132, 5.49], [1.432, 5.332, 12.094], [0.138, 2.447, 11.118], [9.556, 9.418, 11.148], [5.874, 7.427, 11.97], [1.202, 9.896, 5.883], [1.726, 8.403, 5.403], [7.222, 3.6, 11.124], [1.096, 9.805, 7.487], [4.09, 7.516, 8.566], [7.354, 10.024, 5.404], [8.279, 2.795, 12.055], [2.318, 3.499, 10.329], [0.927, 2.855, 9.769], [10.402, 6.494, 5.67], [4.076, 9.342, 23.43], [9.333, 9.338, 23.442], [5.223, 0.589, 23.864], [3.006, 9.445, 19.634], [1.762, 4.138, 20.129], [0.296, 2.337, 22.045], [4.295, 4.062, 19.522], [5.548, 5.841, 22.045], [5.219, 4.092, 23.859], [4.208, 7.864, 20.001], [4.072, 5.839, 23.429], [8.079, 2.338, 21.859], [5.622, 0.493, 18.198], [1.414, 0.589, 22.327], [2.769, 7.854, 16.393], [0.277, 7.557, 18.66], [1.733, 2.271, 18.343], [8.226, 5.904, 19.788], [0.299, 9.339, 22.047], [8.074, 5.841, 21.858], [1.63, 0.598, 20.207], [7.261, 4.097, 20.214], [1.384, 9.374, 18.284], [1.408, 7.588, 22.323], [3.423, 5.927, 16.363], [3.089, 2.43, 19.805], [6.82, 7.374, 20.22], [2.782, 0.594, 23.803], [0.254, 0.769, 18.658], [10.476, 7.584, 23.857], [3.227, 5.983, 19.758], [5.218, 7.59, 23.86], [7.772, 7.744, 16.253], [6.756, 0.576, 20.208], [8.037, 0.59, 23.82], [0.826, 9.304, 16.039], [4.073, 2.339, 23.432], [4.172, 0.694, 19.747], [2.822, 5.836, 21.84], [4.27, 9.834, 14.142], [1.41, 4.087, 22.325], [2.827, 9.35, 21.842], [4.932, 4.472, 16.518], [5.554, 9.342, 22.05], [7.994, 2.182, 19.629], [4.82, 6.249, 18.403], [2.779, 4.091, 23.798], [9.33, 2.335, 23.442], [0.294, 5.836, 22.042], [9.306, 7.73, 19.991], [8.033, 7.59, 23.815], [6.664, 4.09, 22.341], [10.476, 4.086, 23.86], [6.506, 9.007, 18.512], [2.826, 2.337, 21.841], [10.063, 5.6, 18.949], [2.78, 7.591, 23.792], [9.739, 2.716, 18.689], [8.095, 9.412, 19.741], [7.324, 5.464, 18.012], [9.328, 5.836, 23.441], [9.321, 0.562, 20.057], [8.033, 4.089, 23.815], [8.082, 9.347, 21.859], [0.694, 4.126, 18.025], [10.48, 0.586, 23.862], [6.058, 10.07, 16.184], [6.668, 0.591, 22.344], [4.154, 9.528, 17.861], [5.553, 2.34, 22.051], [6.663, 7.59, 22.342], [10.467, 7.412, 16.637], [4.042, 1.667, 17.201], [5.087, 7.234, 15.735], [4.211, 9.085, 15.93], [5.77, 4.422, 18.128], [1.709, 7.539, 20.146], [9.438, 9.328, 18.062], [9.953, 4.651, 16.451], [6.299, 2.566, 18.375], [5.599, 7.707, 19.193], [2.464, 1.864, 16.256], [7.949, 9.616, 16.599], [2.625, 10.25, 15.933], [2.917, 1.733, 14.403], [2.587, 5.938, 14.552], [6.601, 6.812, 15.681], [0.656, 0.942, 16.589], [2.131, 3.781, 16.415], [7.761, 0.65, 17.872], [1.459, 6.8, 13.394], [9.286, 0.314, 11.931], [7.489, 5.673, 15.117], [9.216, 6.116, 15.608], [1.149, 8.437, 14.323], [6.303, 10.21, 11.602], [9.312, 9.897, 15.444]]}, "structure_after_r2SCAN": {"cell_angstrom": [10.5, 10.5, 29.0], "elements": "O O O Si O Si O Si O O O Si Si O Si O Si O O Si O O O Si Si O O O Si Si O Si O Si O Si O Si O Si O O Si O Si O O O O Si O O O O O O O O O O Si O Si O Si O O O O O Si O Hf Hf O Hf O O O O O O Hf O Hf Hf O Hf O Hf O O O O O Hf Hf Hf O O Hf O Hf O O O O Hf Hf O O O Hf O O O Hf O O Hf O O O Hf O O O O O O Hf O Hf O O O Hf O O Hf O O Hf O O O Nb Nb O O O O Be Nb Nb O O O Be O O O Nb O O Nb O O O", "tags": "1110100110100011111010010000001110010101011001001011010100111100100011102221121221221211112211121112121211212121221211222122212121112122121212211111111111111111111111111", "positions_angstrom": [[2.47, 5.966, 9.806], [4.409, 1.321, 12.349], [4.61, 0.495, 9.781], [3.048, 6.274, 8.368], [5.706, 5.985, 9.824], [3.704, 4.766, 5.903], [3.866, 1.414, 7.413], [5.392, 1.028, 11.118], [0.31, 8.683, 11.832], [5.513, 8.206, 5.288], [6.594, 4.846, 11.964], [8.765, 9.824, 6.221], [5.03, 0.634, 8.23], [2.208, 0.648, 5.464], [1.876, 9.164, 11.617], [2.159, 5.859, 18.102], [5.638, 7.293, 8.873], [8.251, 8.497, 11.329], [8.545, 1.57, 9.736], [8.962, 6.721, 6.412], [4.055, 5.241, 11.73], [8.94, 5.704, 7.692], [10.147, 10.12, 5.376], [2.588, 4.963, 11.045], [7.987, 1.631, 8.207], [7.657, 6.452, 5.441], [0.04, 3.918, 8.849], [5.44, 9.821, 7.338], [5.764, 9.775, 5.731], [8.961, 4.293, 8.488], [2.613, 7.826, 12.15], [6.645, 8.691, 11.195], [1.144, 1.435, 8.991], [3.611, 1.467, 5.813], [2.461, 5.691, 5.3], [5.507, 5.916, 11.434], [8.666, 0.412, 7.41], [9.18, 1.772, 11.229], [1.766, 6.825, 7.546], [0.964, 10.306, 9.021], [6.324, 6.992, 7.485], [8.013, 4.275, 9.83], [3.461, 0.568, 13.411], [6.371, 1.542, 8.28], [6.106, 6.777, 5.88], [2.236, 10.432, 12.558], [8.414, 3.063, 7.558], [5.112, 5.533, 5.477], [2.037, 9.612, 10.054], [1.471, 6.856, 5.938], [6.307, 8.544, 9.62], [10.027, 9.794, 9.634], [4.819, 0.511, 5.136], [10.182, 6.302, 14.084], [8.879, 8.308, 6.817], [6.091, 2.466, 10.801], [3.632, 4.993, 7.523], [3.628, 3.132, 5.49], [1.452, 5.345, 12.122], [0.124, 2.454, 11.116], [9.549, 9.435, 11.154], [5.861, 7.45, 11.963], [1.202, 9.896, 5.883], [1.726, 8.403, 5.403], [7.216, 3.618, 11.12], [1.096, 9.805, 7.487], [4.09, 7.516, 8.566], [7.354, 10.024, 5.404], [8.266, 2.811, 12.055], [2.31, 3.504, 10.343], [0.923, 2.858, 9.772], [10.402, 6.494, 5.67], [4.119, 9.36, 23.496], [9.376, 9.356, 23.508], [5.265, 0.607, 23.93], [3.047, 9.476, 19.681], [1.796, 4.153, 20.2], [0.339, 2.355, 22.112], [4.326, 4.087, 19.584], [5.591, 5.859, 22.111], [5.262, 4.11, 23.925], [4.247, 7.904, 20.069], [4.115, 5.857, 23.496], [8.121, 2.356, 21.925], [5.649, 0.531, 18.24], [1.456, 0.607, 22.394], [2.821, 7.878, 16.444], [0.31, 7.581, 18.729], [1.797, 2.284, 18.393], [8.278, 5.922, 19.854], [0.342, 9.357, 22.113], [8.117, 5.859, 21.925], [1.669, 0.627, 20.27], [7.302, 4.115, 20.281], [1.416, 9.384, 18.343], [1.451, 7.606, 22.39], [3.462, 5.961, 16.388], [3.121, 2.46, 19.877], [6.864, 7.397, 20.28], [2.825, 0.612, 23.869], [0.303, 0.794, 18.715], [10.518, 7.602, 23.923], [3.272, 6.012, 19.822], [5.261, 7.608, 23.927], [7.828, 7.762, 16.331], [6.804, 0.603, 20.272], [8.079, 0.608, 23.887], [0.886, 9.303, 16.073], [4.116, 2.357, 23.498], [4.209, 0.731, 19.791], [2.864, 5.854, 21.907], [4.285, 9.864, 14.178], [1.453, 4.105, 22.391], [2.87, 9.368, 21.908], [4.958, 4.504, 16.601], [5.596, 9.36, 22.117], [8.033, 2.197, 19.681], [4.9, 6.283, 18.513], [2.822, 4.109, 23.864], [9.373, 2.353, 23.508], [0.336, 5.854, 22.108], [9.349, 7.747, 20.065], [8.076, 7.608, 23.882], [6.707, 4.108, 22.407], [10.518, 4.104, 23.926], [6.533, 9.044, 18.584], [2.869, 2.355, 21.907], [10.115, 5.619, 19.03], [2.822, 7.609, 23.859], [9.79, 2.726, 18.751], [8.123, 9.416, 19.81], [7.379, 5.485, 18.079], [9.371, 5.854, 23.507], [9.354, 0.572, 20.093], [8.075, 4.107, 23.881], [8.125, 9.365, 21.926], [0.73, 4.144, 18.074], [10.523, 0.604, 23.928], [6.086, 10.074, 16.24], [6.711, 0.609, 22.411], [4.178, 9.558, 17.912], [5.596, 2.358, 22.118], [6.706, 7.608, 22.408], [10.52, 7.43, 16.704], [4.099, 1.688, 17.202], [5.142, 7.262, 15.798], [4.263, 9.119, 15.97], [5.811, 4.453, 18.2], [1.749, 7.551, 20.21], [9.438, 9.333, 18.136], [9.984, 4.69, 16.536], [6.328, 2.596, 18.449], [5.636, 7.727, 19.261], [2.498, 1.883, 16.292], [8.0, 9.647, 16.667], [2.669, 10.272, 15.996], [2.93, 1.741, 14.431], [2.654, 5.969, 14.579], [6.654, 6.85, 15.752], [0.706, 0.961, 16.65], [2.134, 3.787, 16.449], [7.785, 0.697, 17.901], [1.494, 6.803, 13.424], [9.272, 0.33, 11.936], [7.525, 5.71, 15.169], [9.252, 6.145, 15.675], [1.215, 8.452, 14.362], [6.296, 10.229, 11.594], [9.367, 9.904, 15.519]]}, "run_times": ["melt and quench of 2 cells with the learned potential PET-MAD, 64 runs (169 atoms): 3,645 to 6,798 s each on 4 vCPUs (AMD EPYC).", "r²SCAN relaxation, 128 runs (169 atoms): 113 to 1,267 s each on 16 vCPUs (AMD EPYC, Intel Xeon).", "HSE06 single point, 4 runs (169 atoms): 490 to 841 s each on 16 vCPUs (AMD EPYC, Intel Xeon)."]}